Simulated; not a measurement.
{"formula": "Nd2MgIrO6", "space_group": "P2_1/c", "property": "refractive index and optical absorption", "method": {"name": "r²SCAN by independent particles, moved to HSE06's gap, without excitons, local fields, phonons or spin–orbit coupling", "program": "our DFT code", "known_error": "We have no test on magnets or with 4f electrons held in the core, and in our tests on 54 other crystals with direct gaps over 1.2 eV, it missed the refractive index measured below the gap by 3% on average."}, "notes": ["The shift exceeds the gap that it corrects, so the strength of the absorption near the edge is uncertain. Where that absorption is strong, the index is uncertain too, even at long wavelengths. In a magnet one shift for all transitions is crude, and those within an ion's own shell, which colour many such crystals, are missing. If p, d or f levels of Ir form a band edge, spin–orbit coupling mixes them, which can brighten a weak or forbidden transition, though not one that parity forbids. The 4f electrons of Nd are held in the core, so every transition from or to them is missing, and the real crystal can absorb light below these onsets.", "Spin–orbit coupling, which is left out, may change the gap and this spectrum.", "Spin–orbit coupling, which is left out, may lower the onsets.", "The onsets share the error of HSE06's gap. In our one test on a magnet of a 4d or 5d metal HSE06's gap was about 2 eV wider than the measured one, and in 44 magnetic insulators of 3d metals it missed by 0.7 eV on average.", "The remaining notes are on the crystal's structure and ground state.", "Nd is calculated as trivalent, with its 4f electrons held in the core, so their moment and levels are left out. Its PAW file is pslibrary's, regenerated with an added f projector that was set by agreement with VASP.", "The ground state's values with spin–orbit coupling are our DFT code's without it, plus the changes that VASP finds in r²SCAN, since our DFT code can't add it with our PAW files that hold 4f electrons in the core.", "The magnetic orders were compared without spin–orbit coupling, which is strong on Ir, and can change which is lowest.", "r²SCAN can choose the wrong magnetic order, or give one to a crystal that really has none."], "caution": "Some of these results are doubtful; see the notes after them.", "structure": {"cell": {"a": 5.465, "b": 5.721, "c": 9.516, "beta": 125.29}, "sites": [["Nd", "4e", 0.2665, 0.0611, 0.7483], ["Mg", "2a", 0, 0, 0], ["Ir", "2d", 0.5, 0, 0.5], ["O", "4e", 0.1592, 0.0251, 0.2527], ["O", "4e", 0.2504, 0.7052, 0.0511], ["O", "4e", 0.3548, 0.2088, 0.0485]], "relaxed_in": "r²SCAN", "starting_structure": "a calculated one from the Materials Project"}, "values": {"refractive_index_at_long_wavelengths": 2.45, "electronic_permittivity": 6.02, "refractive_index_at_589_nm": 1.06, "refractive_index_at_589_nm_by_polarisation": {"at 48° from c": 1.13, "along b": 0.96, "at 13° from a": 1.31}, "birefringence_at_long_wavelengths": 0.242, "birefringence_at_589_nm": 0.343, "abbe_number": null, "onset_of_direct_absorption_at_1_per_μm_eV": 1.53, "onset_above_band_gap_eV": 0.01, "onset_of_direct_absorption_at_10_per_μm_eV": 1.58, "direct_absorption_at_589_nm_per_μm": 22, "efficiency_of_an_ideal_solar_cell_0.5_μm_thick_by_direct_absorption_percent": 25.3}, "ground_state": {"method": "r²SCAN", "program": "our DFT code", "energy_above_hull_meV_per_atom": 0, "magnetic_order_without_4f_moments": "antiferromagnetic", "kind_of_order_is_decided_in_this_method": false}, "notes_on_the_results": {"notes": ["Every transition is moved up by 1.23 eV, which makes the least direct gap 1.53 eV, as in HSE06. That is also its band gap, to within 0.02 eV.", "The transition across r²SCAN's least direct gap is weak: its Kane energy 2|p|²/m is 0.02 eV, as a mean over polarisations. Several states lie at each end, and the Kane energy is summed over those at one end. No transition at that point up to 3.0 eV higher has a mean Kane energy of 1 eV. But absorption is strong just above that gap, so the transition across the least direct gap doesn't describe the edge.", "The polarisations' onsets lie close together: their spread, from where one reaches 1 per μm to where all do, is 0.01 eV.", "Up to 9 eV, the mean ε₂, smoothed, has peaks of 8.6 at 1.8 eV, 0.78 at 2.5 eV, 2.5 at 3.9 eV and 5.3 at 7.5 eV.", "Light of 589 nm lies above the direct gap, so the index there is the real part of a complex one, which we haven't tested and which can change fast with the wavelength. The mean index rises by 0.3162 from 656 to 486 nm, for an Abbe number of 0.1, which doesn't count, since the crystal absorbs at or near those wavelengths.", "Sunlight (AM1.5G) offers 28.3 mA/cm² above the band gap of 1.52 eV, of which a film 500 nm thick on a mirror, with no reflection at its front, absorbs 22.6. With only the radiative loss of a perfect absorber with that gap, a film's efficiency would be 25.3%. That is as uncertain as the absorption near the edge.", "HSE06 can hold up moments and open a false gap in a compound of a 4d or 5d metal that is really a metal, as many ruthenates and molybdates are.", "The remaining notes are on the crystal's structure and ground state.", "The magnetic order is undecided, since the lowest states are too close to rank with confidence.", "The gap depends on the order: in r²SCAN and on the same k-points, another state, with a net moment of 1.0 μB per formula unit, has a gap that is 0.16 eV narrower.", "The ground state's band edges weren't searched for again with spin–orbit coupling, so its gap with that may be too wide.", "Without a U, the gap in r²SCAN of a compound with moments on an open d shell can be several times too narrow.", "Spin–orbit coupling takes the ground state's largest spin moment from 0.45 to 0.27 μB, as VASP has it in r²SCAN."]}, "run_times": {"this_property": ["Our DFT code, HSE06 single point with band energies (40 atoms, 18 k-points, bands at 8 k-points, spin-polarised): 20 min on 32 vCPUs (AMD EPYC).", "Our DFT code, r²SCAN single point with independent-particle optics, 2 runs (40 atoms, 80 k-points, spin-polarised): 69 s (1 k-point for the optics, 106 empty bands) and 45 min (169 empty bands) on 16 vCPUs (AMD EPYC).", "Together these used 23 vCPU-hours."]}}